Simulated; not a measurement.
{"formula": "Ba2ScAlS5", "space_group": "Cmc2_1", "property": "spin–orbit splittings at the band edges", "method": {"name": "r²SCAN with spin–orbit coupling", "program": "dft", "known_error": "In our tests on 11 semiconductors with no atom heavier than tellurium, r²SCAN's split-off energies were typically 5% under the measured ones (in Carrier and Wei, arXiv:cond-mat/0403409), while its gaps are usually too narrow, and its spin splittings have had only one test against measurement (Sakano et al., arXiv:1205.3005)."}, "notes": ["The bands, and so the gap, were made self-consistent with spin–orbit coupling, with no atom moved.", "Coordinates of k are in the reciprocal axes of the conventional cell.", "The remaining notes are on the crystal's structure and ground state.", "The gap in r²SCAN+rVV10 is typically 20 to 30% too narrow, by our tests."], "caution": "Some of these results are doubtful; see the notes after them.", "values": {"r²SCAN_gap_without_the_coupling_eV": 2.28, "r²SCAN_gap_with_the_coupling_eV": 2.25, "valence_top_at": "Γ", "conduction_bottom_at": "zone-boundary point k = (0, 1, 0)", "valence_spin_splitting_meV": 0, "valence_spin_splitting_coefficient_α_eV_Å": "under 0.05", "conduction_spin_splitting_meV": 0, "conduction_spin_splitting_coefficient_α_eV_Å": "under 0.05"}, "structure": {"cell": {"a": 3.941, "b": 17.802, "c": 12.74}, "sites": [["Ba", "4a", 0, 0.119, 0], ["Ba", "4a", 0, 0.1318, 0.3665], ["Sc", "4a", 0, 0.2084, 0.6605], ["Al", "4a", 0, 0.438, 0.2506], ["S", "4a", 0, 0.0507, 0.654], ["S", "4a", 0, 0.2945, 0.0309], ["S", "4a", 0, 0.3148, 0.3021], ["S", "4a", 0, 0.3452, 0.6802], ["S", "4a", 0, 0.4995, 0.4004]], "relaxed_in": "r²SCAN+rVV10", "starting_structure": "a calculated one from the Alexandria database"}, "ground_state": {"method": "r²SCAN+rVV10", "program": "dft", "energy_above_hull_meV_per_atom": 21, "magnetic_order": "none"}, "notes_on_the_results": {"notes": ["Without the coupling, the valence edge at Γ has three levels within 74 meV. With it, the second pair of levels there lies 34 meV lower than the first, and the third 136 meV lower. The closest fit to one threefold level has a split-off energy of 101 meV. That doesn't count as a value, since without the coupling another level lies only 31 meV beyond them, and may be among those pairs.", "Without the coupling, the conduction edge isn't a threefold level that lies clear of the other bands, so it gets no split-off energy.", "Spins at the valence edge: the band's two branches lie within 1 meV of each other. Near Γ they have no splitting that is linear in k, or one with a coefficient under 0.05 eV Å.", "Spins at the conduction edge: the band's two branches lie within 1 meV of each other. Near the zone-boundary point k = (0, 1, 0) they have no splitting that is linear in k, or one with a coefficient under 0.05 eV Å. The fit gives about 0.010, which is too small to be resolved here."]}, "run_times": {"this_property": ["r²SCAN single point (18 atoms, 24 k-points): 16 s on 4 vCPUs (AMD EPYC).", "r²SCAN single point (18 atoms, 120 k-points): 14 s on 16 vCPUs (AMD EPYC).", "r²SCAN single point with band energies (18 atoms, 24 k-points, bands at 48 k-points): 16 s on 16 vCPUs (AMD EPYC).", "r²SCAN single point with band energies (18 atoms, 24 k-points, bands at 16 k-points): 30 s on 4 vCPUs (AMD EPYC).", "r²SCAN+SOC single point with band energies (18 atoms, 24 k-points, with a search for the band edges over many further k-points): 99 s on 16 vCPUs (AMD EPYC).", "Together these used 37 vCPU-minutes."]}}